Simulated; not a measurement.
{"defect": "W in place of Ga", "passivant": "F", "place": "6.8 Å into the amorphous InGaZnO₄ from interface 1, amorphous InGaZnO₄ under amorphous SiO₂", "stack": "amorphous SiO₂ on amorphous InGaZnO₄ (model 2)", "series": ["F beside W on the Ga site of amorphous InGaZnO₄ in a stack of amorphous SiO₂ on amorphous InGaZnO₄ (model 2), by its depth at interface 1, amorphous InGaZnO₄ under amorphous SiO₂"], "model": "The clean cell has 245 atoms and is 11.0 × 11.0 Å in the plane. It repeats 14 Å of amorphous InGaZnO₄ and 13 Å of amorphous SiO₂, with no vacuum. The periodic stack has 14 Å of amorphous InGaZnO₄ and 13 Å of amorphous SiO₂, with two abrupt interfaces and no hydrogen. Both glasses were melted and quenched together, with walls to keep their cations from mixing, on the learned potential NEP89, and then annealed on the learned potential PET-MAD, while a restraint kept the layers from polarising along the normal. This one was chosen from 8 that r²SCAN relaxed, by their energies, gaps, built-in fields and odd coordinations. r²SCAN aged it by keeping whichever of 280 local disturbances lowered it, and relaxed its atoms and its period at a fixed area. It is one model of many possible local structures.", "method": "Plane-wave PAW DFT in our DFT code, with waves that fade out about a cutoff of 510 eV and end at 561, the one k-point (¼, ¼, ¼) and 0.01 eV of Gaussian smearing. The meta-GGA r²SCAN and the screened hybrid HSE06 each relaxed all the atoms, at a fixed lattice. The learned potential PET-MAD, which knows no charge, relaxed 42 starts of the bare defect and 130 with the passivant, and proposed their forms. Rough neutral single points, and then the relaxed states' orbitals, suggested which charges could be stable with the Fermi level between about -0.3 and 2.9 eV on HSE06's scale below. No charge past ±4 was tried, nor past ±2 in a cell that differs from the clean one only by an O atom or an added H. r²SCAN relaxed the likeliest forms, and any that were built by rule, with the charge +3, +2, +1 or 0 when bare and +4, +3, +2, +1 or 0 with the passivant. In each charge that the bare defect or the passivated one held, it also relaxed any new form among the lowest two that another learned potential found from those forms and 32 or more distortions. For the bare and the passivated defect that search had two rounds, whose starts and forms are counted together, repeats included. The second had more and other distortions, and handed up to twice as many forms to r²SCAN. In the end, in the model of the images, one Gaussian and its dipole were replaced, unless that gave a lower energy, by three Gaussian charges of either sign, at the defect's centre and 4 Å above and below it, which add up to its own and are fitted to the far atoms' potential. The forms were then ranked again. HSE06 relaxed the lowest of them, and further starts. Each charge's lowest state was then solved again with a free spin and a search for lower electronic states. A charge counts only if it stays at the defect, and its periodic images are removed by this study's own solution of Komsa and Pasquarello's model for layered dielectrics. The single points are only of the charges that HSE06 holds. So small a cell can't show a shallow level. A layer's band edges are calculated apart, in the same functional on a k-mesh, and lined up by the potential at its inner atoms. They are the bulk material's, and lack a thin layer's confinement, though a monolayer's are those of the lone sheet. A crystal's have r²SCAN's shift from spin–orbit coupling, which nothing else has, and a glass's lie in the tails of its bands. No energy has vibrations or temperature.", "known_errors": "Against 10 measured activation energies of H₂'s reaction with dangling bonds and of the H's loss, with zero-point terms, HSE06 was 0.35 eV off on average (16% of their size). That missed our marks, but beat predicting no change between like cases. The others' mean misses were: HISS 0.36 eV (17%), r²SCAN 0.39 eV (18%). At the Si and Ge of a channel, its barriers counted from H₂ in the gas were on average 0.33 eV too low (21%), and its energies to free an H atom 0.48 eV too high (18%). Some of the measured barriers count from H₂ dissolved in the oxide, which could move that first error by 0.1 eV (6%) either way. Those are all in Si, SiGe, SiC or SiO₂, and no other material's, passivant's or step's energy was checked. r²SCAN's anharmonic X–H stretches were on average 2.6% from 12 measured ones, some of them on free surfaces. That failed our check, as it did no better between like cases than predicting no change. Against 10 measured levels of dangling bonds at Si and SiC under SiO₂, HSE06 was 0.58 eV off on average (28% of the gap). That failed our check, as it did no better between like cases than predicting no change. On Si its +1/0 levels were on average 0.31 eV too low (28%), and its 0/−1 levels 0.13 eV too high (12%). On SiC those of a C adatom over a second-layer C, which may not be the measured centre, were 2.01 eV too high (62%). Against 46 measured levels of main-group defects in bulk crystals, placed in the middle of such stacks' channels, HSE06 gave a value for 43, and was 0.13 eV off on average (7% of the gap). That missed our marks, but beat predicting no change between like cases. Against 24 measured levels of transition metals placed likewise, HSE06 was 0.18 eV off on average (13% of the gap). That passed our check. Against 9 measured levels in insulators, which are less surely assigned, HSE06 gave a value for 7, and was 0.54 eV off on average (8% of the insulator's calculated gap), mostly too low. That missed our marks, but beat predicting no change between like cases. Against 36 measured valence offsets at insulators, HSE06 was 0.73 eV off on average (36% of their size), mostly too low. That missed our marks, but beat predicting no change between like cases. HSE06's isotropic hyperfine couplings were a median of 22% from 9 measured ones. That missed our marks, but beat predicting no change between like cases. This stack's HSE06 barrier for holes from amorphous InGaZnO₄ into amorphous SiO₂, as a mean over its interfaces, is 0.48 eV (30%) under one laboratory's measurement. A 4×4 k-mesh moved r²SCAN's formation energies of seven defects by up to 0.03 eV (about 1%) in a stack on Si that is 12 Å wide, and a Si vacancy's by 0.18 eV (about 5%) in one of 11 Å. The search for forms had one round unless the method says two, and it can miss a lower one, above all in a glass. After one round, a harder search put some charge over 0.1 eV lower in r²SCAN in 18 of 70 random defects, by 0.55 eV on average (19% of those formation energies) and up to 1.3. After two, a third round did so in 8 of 50 others, by 0.47 eV on average (23% of those formation energies) and up to 1.0. A state with fewer than two unpaired electrons had our DFT code's light search for lower electronic states, and its standard one lowered none of 180 such states. In 139 defects, VASP's r²SCAN levels on the same structures differed by 0.02 eV on average (0.8% of the first layer's HSE06 gap). In 73 cases drawn at random, a wider search from another seed found a passivated form over 0.1 eV lower in r²SCAN for 21, by up to 3.44 eV (74% of its binding energy). In 69 cases, VASP's r²SCAN binding energy on the same structures differed by 0.03 eV on average (0.5%).", "notes": ["The lone interstitial: In HSE06's charge −1 it brings the new bonds In23–F246, In24–O212, In29–O98, In30–F246 and Zn59–O77. Charge +2 and +1 is lower in part of the gap, with holes in a new bond between two of the stack's anions beside the F. At the valence edge only the ion is used, since such a glass can trap holes in that way by itself.", "Bare: In HSE06 these atoms have left their sites in the clean stack, by up to 1.9 Å: in charge +3, O73 and O84. The energies and levels of such a charge include that rearrangement.", "Bare: None of the other charges that were tried gave HSE06 a deep level in that range. This cell can't show a shallow level.", "With the passivant: In HSE06 these atoms have left their sites in the clean stack, by up to 2.4 Å: in charge +2 and +1, O88. The energies and levels of such a charge include that rearrangement.", "With the passivant: A level within about 1 eV of an edge of amorphous InGaZnO₄ may be that of a carrier which the glass traps by itself, beside the defect.", "With the passivant: At a level outside the gap of amorphous InGaZnO₄, one of the two charges would in time give its carrier to those bands. It stays at the defect here, since this thin cell's gap is wider or its own atoms hold it.", "The interstitial F that some binding energies count from isn't at the named place in every charge. In HSE06 its charge −1 lies 4.6 Å into the amorphous InGaZnO₄."], "conventions": "Edges, levels and orbitals count from each functional's own valence edge of amorphous InGaZnO₄, where that layer comes nearest to the bare defect, though a lone interstitial inside that layer counts from the edge at its own place. A built-in field makes that edge vary with depth, which moves any energy that changes the charge. A binding energy is what it takes to remove the passivant, and a reaction energy is negative where passivation gives energy off. An energy at an edge or at mid-gap has the Fermi level there in amorphous InGaZnO₄, and each defect in its lowest held charge. Atoms keep their numbers in the clean stack, added ones follow those, and z runs across the layers. Each near atom is at its periodic image nearest the defect, so a bond may cross the cell's edge. An IAO charge is an atom's charge in our DFT code's intrinsic atomic orbitals.", "band_edges_eV": {"HSE06": {"amorphous InGaZnO₄": {"valence": 0.0, "conduction": 2.62}, "amorphous SiO₂": {"valence": -1.44, "conduction": 6.03}}, "HISS": {"amorphous InGaZnO₄": {"valence": 0.0, "conduction": 3.55}, "amorphous SiO₂": {"valence": -1.61, "conduction": 6.93}}, "TASK": {"amorphous InGaZnO₄": {"valence": 0.0, "conduction": 2.47}, "amorphous SiO₂": {"valence": -1.69, "conduction": 6.81}}, "r²SCAN": {"amorphous InGaZnO₄": {"valence": 0.0, "conduction": 1.51}, "amorphous SiO₂": {"valence": -1.44, "conduction": 4.93}}}, "effect on the gap of amorphous InGaZnO₄": {"bare, it has the charge +3 across the gap, as a fixed charge or an ionised donor; with the passivant, it has the charge +2 across the gap, as a fixed charge or an ionised donor": ["HSE06", "r²SCAN"], "bare, it has the charge +3 across the gap, as a fixed charge or an ionised donor; with the passivant, it has a deep level in the gap": ["HISS", "TASK"]}, "lowest_held_charges_as_the_Fermi_level_rises_through_that_gap": {"bare": {"HSE06": ["+3"], "HISS": ["+3"], "TASK": ["+3"], "r²SCAN": ["+3"]}, "passivated": {"HSE06": ["+2"], "HISS": ["+2", "+1"], "TASK": ["+2", "+1"], "r²SCAN": ["+2"]}}, "charge_transition_levels_eV": {"bare": "No deep level was found.", "passivated": {"+2/+1": {"HSE06": 2.95, "HISS": 3.29, "TASK": 2.35}}}, "agreement_of_the_functionals": {"spread_of_the_binding_energy_at_mid-gap": "0.55 eV, or 17% of HSE06's binding energy", "all_give_the_reaction_with_the_elements_one_sign": true}, "bare_at_mid-gap_in_HSE06": [{"charge": "+3", "net_spin_moment_mu_B": 0, "atoms": [{"atom": "W246", "bonds_angstrom": {"O80": 1.752, "O88": 1.849, "O73": 1.851, "O214": 1.902, "O110": 1.922}, "iao_charge": 1.99}, {"atom": "Ga2", "bonds_angstrom": {"O84": 1.837, "O68": 1.846, "O225": 1.87, "O231": 2.004}, "bond_angles_degrees": [88.1, 88.9, 98.1, 113.2, 122.6, 135.0], "iao_charge": 1.08, "iao_charge_in_the_clean_stack": 1.02}, {"atom": "O73", "bonds_angstrom": {"W246": 1.851, "In25": 2.142}, "bond_angles_degrees": [122.7], "iao_charge": -0.76, "iao_charge_in_the_clean_stack": -0.91}, {"atom": "Ga12", "bonds_angstrom": {"O122": 1.832, "O77": 1.837, "O86": 1.844, "O127": 1.868}, "bond_angles_degrees": [94.6, 100.4, 102.9, 108.6, 121.5, 131.0], "iao_charge": 1.07, "iao_charge_in_the_clean_stack": 1.05}, {"atom": "O80", "bonds_angstrom": {"W246": 1.752, "Ga3": 2.028}, "bond_angles_degrees": [127.0], "iao_charge": -0.62, "iao_charge_in_the_clean_stack": -0.8}, {"atom": "In24", "bonds_angstrom": {"O76": 2.064, "O79": 2.162, "O181": 2.196, "O99": 2.21, "O122": 2.217, "O212": 2.332}, "iao_charge": 1.25, "iao_charge_in_the_clean_stack": 1.24}, {"atom": "O77", "bonds_angstrom": {"Ga12": 1.837, "Ga11": 1.868, "Zn59": 2.006}, "bond_angles_degrees": [102.9, 106.5, 144.9], "iao_charge": -0.9, "iao_charge_in_the_clean_stack": -0.82}, {"atom": "In25", "bonds_angstrom": {"O73": 2.142, "O119": 2.151, "O239": 2.221, "O84": 2.23, "O115": 2.263, "O109": 2.293}, "iao_charge": 1.25, "iao_charge_in_the_clean_stack": 1.23}], "new_bonds_angstrom": {"In24–O212": 2.33, "In25–O84": 2.23, "In29–O98": 2.38, "In40–O78": 2.14, "Zn53–O92": 2.07, "Zn53–O139": 2.16, "Zn59–O77": 2.01, "O73–W246": 1.85, "O80–W246": 1.75, "O88–W246": 1.85, "O110–W246": 1.92, "O214–W246": 1.9}, "broken_bonds_angstrom": {"Ga2–O73": 3.38, "Ga12–O80": 2.75, "In24–O77": 3.3, "In25–O110": 3.18, "In38–O84": 3.32, "In39–O84": 3.68, "In40–O214": 3.34, "Zn50–O135": 2.52, "Zn53–O68": 2.53, "Zn53–O73": 4.68, "Zn59–O86": 3.01}, "largest_move_of_a_host_atom_angstrom": {"within 5 Å": 1.93, "beyond": 0.91}, "localised_orbitals": [{"eV": 3.65, "spin": "both", "filling": 0.0, "share_on_the_near_atoms": 0.61, "largest_shares": {"W246": 0.34}}, {"eV": 4.22, "spin": "both", "filling": 0.0, "share_on_the_near_atoms": 0.41, "largest_shares": {"W246": 0.21, "O73": 0.05, "O80": 0.05, "O214": 0.04}}, {"eV": 4.67, "spin": "both", "filling": 0.0, "share_on_the_near_atoms": 0.47, "largest_shares": {"W246": 0.24, "O80": 0.08, "O88": 0.05, "O110": 0.04}}], "included_correction_for_periodic_images_eV": 0.43}], "passivated_in_HSE06": [{"charge": "+2", "net_spin_moment_mu_B": 0, "atoms": [{"atom": "W246", "bonds_angstrom": {"O80": 1.743, "O110": 1.783, "O88": 1.848, "O214": 1.861, "F247": 2.06, "O208": 2.443}, "iao_charge": 2.0}, {"atom": "F247", "bonds_angstrom": {"Zn51": 2.043, "W246": 2.06}, "bond_angles_degrees": [134.1], "iao_charge": -0.64}, {"atom": "Ga4", "bonds_angstrom": {"O245": 1.844, "O187": 1.871, "O208": 1.947, "O239": 1.949, "O88": 2.118}, "iao_charge": 1.06, "iao_charge_in_the_clean_stack": 1.06}, {"atom": "O110", "bonds_angstrom": {"W246": 1.783, "Ga11": 1.876}, "bond_angles_degrees": [128.3], "iao_charge": -0.66, "iao_charge_in_the_clean_stack": -0.76}, {"atom": "Ga8", "bonds_angstrom": {"O70": 1.845, "O69": 1.868, "O85": 1.878, "O188": 1.918}, "bond_angles_degrees": [88.8, 91.8, 99.9, 112.7, 122.1, 140.8], "iao_charge": 1.04, "iao_charge_in_the_clean_stack": 1.0}, {"atom": "O238", "bonds_angstrom": {"Zn57": 1.935, "Zn60": 1.953, "In27": 2.049}, "bond_angles_degrees": [91.4, 111.2, 129.2], "iao_charge": -1.12, "iao_charge_in_the_clean_stack": -1.06}, {"atom": "Ga12", "bonds_angstrom": {"O122": 1.835, "O77": 1.838, "O86": 1.839, "O127": 1.86}, "bond_angles_degrees": [95.8, 98.9, 106.1, 112.6, 120.8, 124.2], "iao_charge": 1.06, "iao_charge_in_the_clean_stack": 1.05}, {"atom": "O80", "bonds_angstrom": {"W246": 1.743, "Ga3": 2.083}, "bond_angles_degrees": [140.2], "iao_charge": -0.6, "iao_charge_in_the_clean_stack": -0.8}], "new_bonds_angstrom": {"Ga4–O88": 2.12, "In24–O212": 2.2, "In25–O88": 2.27, "In26–O73": 2.35, "In29–O98": 2.38, "In40–O78": 2.12, "Zn51–F247": 2.04, "Zn53–O139": 2.22, "Zn59–O77": 2.04, "O80–W246": 1.74, "O88–W246": 1.85, "O110–W246": 1.78, "O208–W246": 2.44, "O214–W246": 1.86, "W246–F247": 2.06}, "broken_bonds_angstrom": {"Ga4–O110": 2.61, "Ga8–O238": 2.69, "Ga12–O80": 2.94, "In24–O77": 3.48, "In25–O110": 3.57, "In40–O214": 3.49, "Zn45–O63": 2.64, "Zn51–O88": 3.78, "Zn57–O88": 4.42, "Zn59–O86": 3.35}, "largest_move_of_a_host_atom_angstrom": {"within 5 Å": 2.38, "beyond": 0.92}, "localised_orbitals": [{"eV": 3.67, "spin": "both", "filling": 0.0, "share_on_the_near_atoms": 0.75, "largest_shares": {"W246": 0.44, "O80": 0.12, "O110": 0.08}}, {"eV": 3.93, "spin": "both", "filling": 0.0, "share_on_the_near_atoms": 0.71, "largest_shares": {"W246": 0.39, "O110": 0.08, "O88": 0.06, "O214": 0.06}}, {"eV": 4.56, "spin": "both", "filling": 0.0, "share_on_the_near_atoms": 0.52, "largest_shares": {"W246": 0.27, "O80": 0.07, "O214": 0.06, "O88": 0.05}}], "included_correction_for_periodic_images_eV": 0.28, "near_atoms_angstrom": {"F247": [-0.55, 0.29, -0.73], "W246": [0.9, -0.25, 0.63], "O214": [0.02, 1.07, 1.61], "O80": [-0.03, -1.62, 1.16], "O88": [1.75, -0.84, -0.9], "Zn57": [-0.96, 2.36, 0.51], "Zn51": [-1.9, -0.74, -1.86], "O208": [2.31, 1.61, -0.07], "O110": [2.4, -0.43, 1.58], "O85": [-0.07, 2.96, -1.19], "O133": [-1.94, -2.46, -0.66], "Zn55": [-3.1, -1.48, 0.68], "Ga3": [-0.78, -3.42, 0.43], "Ga4": [3.56, 0.24, -0.66], "Ga8": [-1.15, 2.32, -2.59], "O188": [0.4, 1.47, -3.34], "O179": [-3.6, -0.22, -0.84], "Zn52": [0.9, 1.09, 3.48], "O238": [-2.61, 2.81, -0.39], "O69": [-2.24, 0.87, -3.03], "O187": [3.49, 0.86, -2.43], "Ga11": [2.88, -1.83, 2.73], "O127": [-1.46, -3.73, 2.16], "O77": [1.7, -3.25, 2.85], "O239": [4.25, -1.42, -1.42], "In27": [-4.44, 1.89, -0.26], "Ga12": [-0.04, -3.58, 3.35], "O122": [-0.72, -2.27, 4.45], "O245": [5.0, 0.6, 0.42], "Zn60": [-2.65, 4.57, 0.45], "O70": [-2.05, 3.67, -3.47], "O86": [0.27, -5.27, 4.0]}}, {"charge": "+1", "net_spin_moment_mu_B": 1, "atoms": [{"atom": "W246", "bonds_angstrom": {"O88": 1.831, "O80": 1.858, "O214": 1.884, "O110": 1.906, "F247": 2.118, "O208": 2.44}, "iao_charge": 1.77}, {"atom": "F247", "bonds_angstrom": {"Zn51": 1.979, "W246": 2.118}, "bond_angles_degrees": [132.7], "iao_charge": -0.67}, {"atom": "Ga8", "bonds_angstrom": {"O70": 1.853, "O85": 1.878, "O69": 1.881, "O188": 1.933}, "bond_angles_degrees": [87.5, 89.6, 98.1, 114.0, 119.7, 144.5], "iao_charge": 1.03, "iao_charge_in_the_clean_stack": 1.0}, {"atom": "O238", "bonds_angstrom": {"Zn57": 1.968, "Zn60": 1.969, "In27": 2.045}, "bond_angles_degrees": [91.3, 111.1, 125.8], "iao_charge": -1.1, "iao_charge_in_the_clean_stack": -1.06}, {"atom": "Ga12", "bonds_angstrom": {"O77": 1.835, "O122": 1.84, "O127": 1.853, "O86": 1.861}, "bond_angles_degrees": [93.9, 99.8, 102.6, 112.8, 116.9, 131.3], "iao_charge": 1.06, "iao_charge_in_the_clean_stack": 1.05}, {"atom": "O80", "bonds_angstrom": {"W246": 1.858, "Ga3": 1.946}, "bond_angles_degrees": [132.3], "iao_charge": -0.75, "iao_charge_in_the_clean_stack": -0.8}, {"atom": "In24", "bonds_angstrom": {"O76": 2.071, "O79": 2.166, "O122": 2.196, "O181": 2.214, "O99": 2.225, "O212": 2.24}, "iao_charge": 1.24, "iao_charge_in_the_clean_stack": 1.24}, {"atom": "O77", "bonds_angstrom": {"Ga12": 1.835, "Ga11": 1.867, "Zn59": 2.029}, "bond_angles_degrees": [103.3, 108.1, 139.0], "iao_charge": -0.89, "iao_charge_in_the_clean_stack": -0.82}], "new_bonds_angstrom": {"In24–O212": 2.24, "In25–O88": 2.26, "In26–O73": 2.33, "In29–O98": 2.41, "In40–O78": 2.15, "Zn51–F247": 1.98, "Zn53–O139": 2.26, "Zn59–O77": 2.03, "O80–W246": 1.86, "O88–W246": 1.83, "O110–W246": 1.91, "O208–W246": 2.44, "O214–W246": 1.88, "W246–F247": 2.12}, "broken_bonds_angstrom": {"Ga8–O238": 2.54, "Ga12–O80": 2.74, "In24–O77": 3.42, "In25–O110": 3.28, "In40–O214": 3.36, "Zn51–O88": 3.54, "Zn57–O88": 4.31, "Zn59–O86": 3.27}, "largest_move_of_a_host_atom_angstrom": {"within 5 Å": 2.2, "beyond": 0.84}, "hirshfeld_spins": {"W246": 0.71, "O80": 0.11}, "hyperfine_couplings_MHz": [{"atom": "F247", "isotope": "F-19", "isotropic": 133.1, "principal_values": [89.1, 95.2, 215.0]}, {"atom": "Ga11", "isotope": "Ga-69", "isotropic": 95.3, "principal_values": [91.7, 92.2, 102.2]}, {"atom": "W246", "isotope": "W-183", "isotropic": -23.4, "principal_values": [-83.0, -5.1, 17.8]}, {"atom": "O80", "isotope": "O-17", "isotropic": -15.3, "principal_values": [-55.4, 4.1, 5.5]}], "localised_orbitals": [{"eV": 2.18, "spin": "up", "filling": 1.0, "share_on_the_near_atoms": 0.93, "largest_shares": {"W246": 0.55, "O80": 0.17}}, {"eV": 4.85, "spin": "down", "filling": 0.0, "share_on_the_near_atoms": 0.52, "largest_shares": {"W246": 0.28, "O88": 0.04}}, {"eV": 5.02, "spin": "down", "filling": 0.0, "share_on_the_near_atoms": 0.73, "largest_shares": {"W246": 0.45}}], "included_correction_for_periodic_images_eV": 0.06}], "higher_forms_with_the_passivant": {"charge +2": {"r²SCAN": [{"eV_higher": 0.07, "net_spin_moment_mu_B": 0, "new_bonds_angstrom": {"In24–O212": 2.35, "In29–O98": 2.39, "In40–O78": 2.15, "Zn51–F247": 2.06, "Zn57–F247": 2.16, "Zn59–O77": 2.02, "O80–W246": 1.77, "O88–W246": 1.75, "O110–W246": 1.87, "O208–W246": 2.48, "O214–W246": 1.85, "W246–F247": 2.17}, "broken_bonds_angstrom": {"Ga8–O238": 2.54, "Ga12–O80": 2.79, "Ga15–O191": 2.53, "In24–O77": 3.38, "In25–O110": 3.05, "In40–O214": 3.38, "Zn51–O88": 2.87, "Zn57–O88": 3.68, "Zn59–O86": 3.09}}, {"eV_higher": 0.11, "net_spin_moment_mu_B": 0, "new_bonds_angstrom": {"In24–O212": 2.35, "In29–O98": 2.39, "In40–O78": 2.15, "Zn51–F247": 2.06, "Zn57–F247": 2.16, "Zn59–O77": 2.02, "O80–W246": 1.77, "O88–W246": 1.75, "O110–W246": 1.88, "O208–W246": 2.48, "O214–W246": 1.85, "W246–F247": 2.17}, "broken_bonds_angstrom": {"Ga8–O238": 2.54, "Ga12–O80": 2.78, "Ga15–O191": 2.54, "In24–O77": 3.37, "In25–O110": 3.05, "In40–O214": 3.38, "Zn51–O88": 2.87, "Zn57–O88": 3.68, "Zn59–O86": 3.08}}, {"eV_higher": 0.21, "net_spin_moment_mu_B": 0, "new_bonds_angstrom": {"In24–O212": 2.3, "In25–O88": 2.29, "In26–O73": 2.29, "In29–O98": 2.37, "In40–O78": 2.15, "Zn51–O214": 2.09, "Zn52–F247": 2.02, "Zn53–O139": 2.21, "Zn59–O77": 2.01, "O80–W246": 1.76, "O88–W246": 1.76, "O110–W246": 1.92, "O208–W246": 2.47, "O214–W246": 1.85, "W246–F247": 2.12}, "broken_bonds_angstrom": {"Ga8–O238": 2.63, "Ga12–O80": 2.8, "In24–O77": 3.4, "In25–O110": 3.34, "In40–O214": 4.63, "Zn51–O88": 3.29, "Zn52–O214": 4.49, "Zn53–O68": 2.37, "Zn57–O88": 4.41, "Zn59–O86": 3.14}}, {"eV_higher": 0.35, "net_spin_moment_mu_B": 0, "new_bonds_angstrom": {"In24–O212": 2.3, "In25–O88": 2.24, "In26–O73": 2.36, "In40–O78": 2.18, "Zn51–F247": 2.07, "Zn53–O139": 2.27, "Zn55–O80": 2.27, "Zn57–F247": 2.18, "O77–W246": 2.02, "O80–W246": 1.83, "O88–W246": 1.79, "O110–W246": 1.95, "O214–W246": 1.87, "W246–F247": 2.19}, "broken_bonds_angstrom": {"Ga12–O80": 2.52, "Ga15–O191": 2.57, "In24–O77": 3.2, "In25–O110": 3.24, "In25–O119": 2.61, "In40–O214": 3.16, "Zn51–O88": 3.26, "Zn57–O88": 4.16}}]}}, "charges_tried_and_not_held_with_the_passivant": {"r²SCAN": {"+4": "a hole lay in the stack's own filled states, wholly or in part", "+3": "a hole lay in the stack's own filled states, wholly or in part", "+1": "an electron lay in the stack's own empty states, wholly or in part", "0": "an electron lay in the stack's own empty states, wholly or in part"}}, "run_times": ["r²SCAN relaxation in our DFT code, 49 runs (245 to 246 atoms): 64 to 2,031 s each on 16 vCPUs (AMD EPYC, AMD EPYC 9755, Intel Xeon, Intel Xeon 6975P-C).", "search of the defect's forms with the learned potential PET-MAD, 6 runs (245 to 246 atoms): 301 to 1,036 s each on 16 vCPUs (AMD EPYC).", "r²SCAN single point with a search for lower states in our DFT code, 10 runs (245 to 246 atoms): 119 to 675 s each on 16 vCPUs (AMD EPYC, Intel Xeon).", "r²SCAN rough single points on the proposed forms in our DFT code, 16 runs (245 to 246 atoms): 32 to 281 s each on 16 vCPUs (AMD EPYC, AMD EPYC 9755, AMD EPYC 9R45, Intel Xeon, Intel Xeon 6975P-C).", "relaxations with a learned potential, and not DFT, 10 runs (245 to 246 atoms): 7 to 19 s each on one shared H100.", "HSE06 relaxation in our DFT code (245 atoms): 499 s on 16 vCPUs (AMD EPYC).", "HSE06 single point with a search for lower states in our DFT code, 4 runs (245 to 246 atoms): 33 to 57 s each on one H200.", "HSE06 relaxation in our DFT code, 5 runs (245 to 246 atoms): 20 to 57 s each on one H200.", "r²SCAN relaxation in our DFT code, 2 runs (245 to 246 atoms): 13 to 15 s each on one H100.", "HSE06 relaxation in our DFT code, 5 runs (246 atoms): 22 to 47 s each on one H100.", "HSE06 single point with a search for lower states in our DFT code, 3 runs (246 atoms): 39 to 57 s each on one H100.", "HISS single point with a search for lower states in our DFT code, 2 runs (245 atoms): 61 to 91 s each on one H200.", "TASK single point with a search for lower states in our DFT code, 2 runs (245 atoms): 170 to 185 s each on 16 vCPUs (AMD EPYC).", "HISS single point with a search for lower states in our DFT code, 2 runs (246 atoms): 55 to 77 s each on one H100.", "TASK single point with a search for lower states in our DFT code, 2 runs (246 atoms): 15 to 16 s each on one H100."]}